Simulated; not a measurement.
{"formula": "CuSc2InS4", "space_group": "Cmcm", "property": "elastic stiffness", "method": {"name": "r²SCAN, from the stresses under strains of about 1% with the atoms relaxed, at 0 K", "program": "dft", "known_error": "In our tests of r²SCAN on semiconductors and insulators without moments, the bulk modulus was typically 6% from the measured one (167 crystals), and the shear modulus 4%, mostly too high (57). The strained cells have tetrahedra with Blöchl's correction."}, "notes": ["The constants are the independent ones, in Voigt's notation, with x along a and y in the plane of a and b.", "The first three moduli are a polycrystal's, as Hill's means of Reuss's and Voigt's bounds, and they give the sound speeds and the Debye temperature. The hydrostatic bulk modulus is a single crystal's, in the limit of zero pressure. The minimum conductivity is Cahill's estimate of what vibrations alone would carry in the same solid fully disordered, at high temperature, and isn't the crystal's.", "An elastically stable crystal can still have unstable vibrations.", "The remaining notes are on the crystal's structure and ground state.", "r²SCAN puts Cu's and Ag's filled d levels too high, so such a compound's gap is typically 0.6 to 1.1 eV too narrow, and can close."], "structure": {"cell": {"a": 3.753, "b": 12.985, "c": 13.232}, "sites": [["Cu", "4c", 0, 0.1678, 0.25], ["Sc", "8f", 0, 0.3671, 0.5633], ["In", "4c", 0, 0.8912, 0.25], ["S", "4a", 0, 0, 0], ["S", "4c", 0, 0.5671, 0.25], ["S", "8f", 0, 0.2609, 0.105]], "relaxed_in": "r²SCAN", "starting_structure": "a calculated one from the Alexandria database"}, "values": {"bulk_modulus_GPa": 62.3, "shear_modulus_GPa": 35.2, "young_modulus_GPa": 88.9, "poisson_ratio": 0.26, "elastically_stable": true, "elastic_constants_GPa": {"C11": 123, "C12": 41.0, "C13": 31.9, "C22": 97.4, "C23": 42.0, "C33": 111, "C44": 27.0, "C55": 33.9, "C66": 47.0}, "density_g_per_cm3": 4.08, "hydrostatic_bulk_modulus_GPa": 62.1, "bulk_modulus_bounds_GPa": [62.1, 62.4], "shear_modulus_bounds_GPa": [34.4, 36.0], "universal_anisotropy_index": 0.24, "bulk_over_shear_modulus": 1.77, "young_moduli_along_x_y_z_GPa": [104, 74.2, 90.6], "linear_compressibilities_along_x_y_z_per_TPa": [4.72, 5.94, 5.42], "longitudinal_sound_speed_km_per_s": 5.17, "transverse_sound_speed_km_per_s": 2.94, "mean_sound_speed_km_per_s": 3.26, "debye_temperature_K": 357, "minimum_lattice_thermal_conductivity_W_per_m_K": 0.83}, "ground_state": {"method": "r²SCAN", "program": "dft", "energy_above_hull_meV_per_atom": 77, "magnetic_order": "none"}, "run_times": {"this_property": ["r²SCAN relaxation in a fixed cell for the elastic constants, 7 runs (16 atoms, 1,620 k-points): from 39 s (1 step) to 2.6 min (5 steps) on 16 vCPUs (AMD EPYC), summing to 13 min.", "r²SCAN single point for the elastic constants (16 atoms, 1,620 k-points): 37 s on 16 vCPUs (AMD EPYC).", "Together these used 3.5 vCPU-hours."]}}